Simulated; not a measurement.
{"formula": "Ba8PdPtAu2", "space_group": "P2/m", "property": "relaxed structure and formation energy", "method": {"name": "r²SCAN", "program": "our DFT code", "known_error": "On alloys and other crystals with few anions or none in our tests, it missed measured formation enthalpies by 0.05 eV per atom and volumes by 1.5% on average. Its competing phases and elements may have used any of our builds. Put on one zero, their energies agreed within 0.13 meV per atom in nine of ten, but about one magnetic run in fifty ended in another state."}, "notes": ["A learned potential took the relaxation's first steps, and DFT finished it. No distortion of lower symmetry was looked for, except any that an order of spins or orbitals brings, so the crystal may be unstable against one.", "The values with spin–orbit coupling rest on a further run, with no atom moved. All the others leave it out. In our tests on six compounds, our DFT code and VASP differed by 0.01 eV per atom on average in the coupling's effect on the formation energy.", "The hull is built from a list of measured and predicted phases of these elements, in the same method. Most of those were relaxed by a learned potential and then loosely by DFT, which in a few left the potential's cell as it was.", "In our tests the cohesive energies of 22 transition metals missed by 0.4 eV per atom on average, and a compound carries its elements' errors in proportion.", "The states at the Fermi level are averaged over about 0.1 eV.", "A label such as Ba1 counts that element's sites, in the structure's order.", "The formation energy is relative to bcc Ba, fcc Pd (ferromagnetic in r²SCAN, unlike the real metal; the moments lower that metal by about 10 meV per Pd atom), fcc Pt and fcc Au.", "Our list of phases has no other structure of this formula, so none was compared."], "values": {"formation_energy_eV_per_atom": -0.582, "energy_above_hull_meV_per_atom": 0, "cohesive_energy_eV_per_atom": 3.33, "band_gap_eV": 0.0, "states_at_fermi_level_per_eV_per_atom": 0.56, "unenhanced_sommerfeld_coefficient_mJ_per_K2_per_mol_of_atoms": 1.31, "density_g_per_cm3": 5.31, "volume_Å3_per_atom": 46.74, "magnetic_order": "none", "formation_energy_with_spin_orbit_eV_per_atom": -0.567, "band_gap_with_spin_orbit_eV": 0.0, "states_at_fermi_level_with_spin_orbit_per_eV_per_atom": 0.57, "dimensions_of_bonding": 3, "is_polar": false, "nearest_neighbours_Å": {"Ba–Pt": 3.15, "Ba–Pd": 3.18, "Ba–Au": 3.27}, "neighbours": {"Ba1": "1 Pd at 3.18 Å and 2 Au at 3.27 Å", "Ba2": "1 Pt at 3.15 Å and 2 Au at 3.28 Å", "Ba3": "1 Pt at 3.16 Å, 1 Pd at 3.21 Å and 1 Au at 3.33 Å", "Pd": "6 Ba (2 at 3.18 and 4 at 3.21 Å) [octahedron, angles 83 to 97°]", "Pt": "6 Ba (2 at 3.15 and 4 at 3.16 Å) [octahedron, angles 84 to 96°]", "Au": "6 Ba (2 at 3.27, 2 at 3.28 and 2 at 3.33 Å) [octahedron, angles 86 to 93°]"}, "lowest_mixture_of_other_formulas": [{"formula": "Ba3Au2", "space_group": "R-3", "share_of_atoms": 0.417, "formation_energy_eV_per_atom": -0.657, "structure_is_from": "the Materials Project"}, {"formula": "Ba3Pt", "space_group": "R-3", "share_of_atoms": 0.333, "formation_energy_eV_per_atom": -0.579, "structure_is_from": "our own calculations"}, {"formula": "Ba2Pd", "space_group": "R3m", "share_of_atoms": 0.25, "formation_energy_eV_per_atom": -0.452, "structure_is_from": "OQMD"}], "energy_above_that_mixture_meV_per_atom": -2}, "structure": {"cell": {"a": 7.637, "b": 9.523, "c": 7.711, "beta": 90.42}, "sites": [["Ba", "2m", 0.2847, 0, 0.3034], ["Ba", "2n", 0.2822, 0.5, 0.3004], ["Ba", "4o", 0.2027, 0.2532, 0.8145], ["Pd", "1a", 0, 0, 0], ["Pt", "1b", 0, 0.5, 0], ["Au", "2l", 0.5, 0.2507, 0.5]], "relaxed_in": "r²SCAN", "before_relaxation": {"source": "a calculated one from the Alexandria database", "space_group": "P2/m", "cell": {"a": 7.602, "b": 9.56, "c": 7.821, "beta": 90.24}, "sites": [["Ba", "2m", 0.2662, 0, 0.3197], ["Ba", "2n", 0.264, 0.5, 0.3162], ["Ba", "4o", 0.2198, 0.253, 0.8297], ["Pd", "1a", 0, 0, 0], ["Pt", "1b", 0, 0.5, 0], ["Au", "2l", 0.5, 0.2508, 0.5]]}}, "notes_on_the_results": {"notes": ["No lower state came from starting with parallel spins."]}, "run_times": {"relaxation_and_ground_state": ["The learned potential PET-MAD, first guess at the structure, which DFT may not use (12 atoms): 15 s on 4 vCPUs (AMD EPYC).", "Our DFT code, r²SCAN single point, 2 runs (12 atoms): 16 s (72 k-points, light settings) and 61 s (3×3×3 k-mesh, spin-polarised) on 4 vCPUs (AMD EPYC).", "Our DFT code, r²SCAN single point, 2 runs (12 atoms, 72 k-points, spin-polarised, light settings): 17 to 22 s each on 16 vCPUs (AMD EPYC).", "Our DFT code, r²SCAN relaxation, 3 runs (12 atoms): from 15 s (72 k-points, 2 steps) to 37 s (72 k-points, 9 steps) on 16 vCPUs (AMD EPYC), summing to 74 s.", "Our DFT code, r²SCAN single point with band energies (12 atoms, 90 k-points, bands at 138 k-points): 40 s on 16 vCPUs (AMD EPYC).", "Our DFT code, r²SCAN single point with density of states (12 atoms, 32 k-points, 256-point k-mesh for the density of states): 16 s on 16 vCPUs (AMD EPYC).", "Our DFT code, r²SCAN+SOC single point with density of states (12 atoms, 32 k-points, 256-point k-mesh for the density of states): 85 s on 16 vCPUs (AMD EPYC).", "Together these used 74 vCPU-minutes."]}}